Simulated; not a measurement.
{"formula": "Li2AgSbSe4", "space_group": "I-4", "property": "Bader charges", "method": {"name": "r²SCAN+rVV10, with Bader's analysis of the density", "program": "our DFT code", "known_error": "In our tests on over 100 crystals, our DFT code's and VASP's mean charges of an element differed by 0.01 e in the median, and by about 0.3 e at most, in perchlorates, where our DFT code's match a calculation with all the electrons."}, "notes": ["A Bader charge is not an oxidation state: in a salt it's usually smaller, and in an alloy it also counts how the atoms share the space.", "Our own script averages the atoms' charges, and gives any maximum of the density on a bond between two like atoms of a non-metal or metalloid to those atoms.", "The values leave out spin–orbit coupling.", "The remaining notes are on the crystal's structure and ground state.", "r²SCAN+rVV10 puts Cu's and Ag's filled d levels too high, so such a compound's gap is typically 0.6 to 1.1 eV too narrow, and can close."], "values": {"mean_charges_e": {"Li": 0.88, "Ag": 0.32, "Sb": 1.24, "Se": -0.83}, "mean_basin_volumes_Å3": {"Li": 3.8, "Ag": 23.8, "Sb": 22.7, "Se": 37.8}}, "structure": {"cell": {"a": 5.943, "c": 11.628}, "sites": [["Li", "2a", 0, 0, 0], ["Li", "2c", 0, 0.5, 0.25], ["Ag", "2b", 0, 0, 0.5], ["Sb", "2d", 0, 0.5, 0.75], ["Se", "8g", 0.2352, 0.2485, 0.8741]], "relaxed_in": "r²SCAN+rVV10", "starting_structure": "a calculated one from the Alexandria database"}, "ground_state": {"method": "r²SCAN+rVV10", "program": "our DFT code", "energy_above_hull_meV_per_atom": 36, "magnetic_order": "none"}, "run_times": {"this_property": ["Our DFT code, r²SCAN+rVV10 single point with Bader charges (8 atoms, 200 k-points): 50 s on 4 vCPUs (Intel Xeon)."]}}